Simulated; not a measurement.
{"formula": "LiPd2Ge", "space_group": "Fm-3m", "property": "relaxed structure and ground state", "method": {"name": "rev-vdW-DF2", "program": "VASP 6.6.1", "in_general": "The crystal is relaxed with density functional theory in VASP, a plane-wave PAW code, using rev-vdW-DF2, a nonlocal van der Waals functional, with spin. DFT starts from a learned potential's guess (PET-MAD or PET-OMat) where that lies near the starting structure, and from the starting structure too where the guess goes far. A few collinear magnetic orders are tried wherever a moment survives, and the relaxation keeps the starting symmetry unless such an order lowers it. All this is at 0 K, for perfectly ordered crystals, without zero-point energy, spin–orbit coupling or a Hubbard U. VASP gives the energies, forces and stresses, and our own optimiser moves the atoms and the cell, with the stress corrected for the finite cutoff."}, "values": {"volume_Å3_per_atom": 13.78, "density_g_per_cm3": 8.81, "formation_energy_eV_per_atom": -0.591, "band_gap_eV": 0.0, "magnetic_order": "none"}, "structure": {"cell": {"a": 6.042}, "sites": [["Li", "4a", 0, 0, 0], ["Pd", "8c", 0.25, 0.25, 0.25], ["Ge", "4b", 0.5, 0.5, 0.5]], "relaxed_in": "rev-vdW-DF2", "starting_structure": "a calculated one from the Materials Project", "before_relaxation": {"space_group": "Fm-3m", "cell": {"a": 6.024}, "sites": [["Li", "4a", 0, 0, 0], ["Pd", "8c", 0.25, 0.25, 0.25], ["Ge", "4b", 0.5, 0.5, 0.5]]}}, "notes_on_the_results": {"notes": ["Relaxed LiPd₂Ge: space group Fm-3m, 4 atoms in the primitive cell, 13.78 Å³ per atom, 8.81 g/cm³", "Neighbours: Li has 8 Pd at 2.62 Å and 6 Ge at 3.02 Å. Pd has 4 Li at 2.62 Å, 4 Ge at 2.62 Å and 6 Pd at 3.02 Å. Ge has 8 Pd at 2.62 Å and 6 Li at 3.02 Å.", "Formation energy: −0.591 eV per atom, from bcc Li (space group Im-3m), fcc Pd (space group Fm-3m, ferromagnetic in rev-vdW-DF2, unlike the real metal) and Ge (space group Fd-3m).", "Magnetism: no moments. No lower state came from starting with parallel or opposed spins.", "Band gap (rev-vdW-DF2): none, so it is a metal. The density of states at the Fermi level, averaged over about 0.1 eV, is 0.45 per eV per atom."]}, "run_times": {"this_calculation": ["VASP, rev-vdW-DF2 single point, 9 runs (light settings): from 17 s (4 atoms, 432 k-points) to 87 s (8 atoms, 256 k-points, spin-polarised) on 16 vCPUs, summing to 6.7 min.", "The learned potential PET-OMat, finite-difference Hessian to precondition DFT's relaxation, 2 runs (4 atoms): 10 to 11 s each on 4 vCPUs (Intel Xeon).", "VASP, rev-vdW-DF2 relaxation, 2 runs (4 atoms, 3 steps): 66 s (7×7×7 k-mesh) and 1.8 min (2,000 k-points) on 16 vCPUs (AMD EPYC).", "VASP, rev-vdW-DF2 single point with band energies (4 atoms, 9×9×9 k-mesh, bands at 72 k-points): 46 s on 16 vCPUs (AMD EPYC).", "Together these used 2.8 vCPU-hours."]}}